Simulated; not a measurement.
{"film": "Rh", "face": "Rh(100)", "precursor": "[RhCl(PF3)2]2", "co_reactants": ["HCOOH"], "about": "A calculated cycle of thermal atomic layer deposition (ALD), in growth on one face of the film itself, so it says nothing of nucleation on another material. Its values are calculated, and use a measurement only where they say so. The precursor and the process may never have been tried, and volatility wasn't calculated. * marks an adsorbed species, (g) a gas and (s) a solid. Formulas show which atoms are joined, and no multiple bonds.", "caveat": "In rev-vdW-DF2's tests of this slab with Cl, CO and an adatom, a finer k-mesh than the energies' moved an energy of adsorption by up to 0.01 eV (0.6%), a wider cell (where the site was the same) by 0.007 eV (0.4%), and more held layers by 0.02 eV (1.1%), where the percentages are of those energies' mean size.", "series": ["Thermal ALD on Rh(100) with HCOOH, in which the metal's precursor changes", "Thermal ALD on Rh(100) from [RhCl(PF3)2]2, in which the co-reactant changes", "Thermal ALD from [RhCl(PF3)2]2 and HCOOH, in which the film or its face changes"], "conditions": "[RhCl(PF3)2]2 at 10 Pa for 2 s, then HCOOH at 100 Pa for 10 s, each followed by 5 s in vacuum. Single RhCl(PF3)2 units are in equilibrium with larger molecules, which are taken to land as such units with no barrier.", "method": {"slab": "The slab was cut from the crystal at rev-vdW-DF2's lattice (a = 3.811 Å), and is 7.6 Å thick, with its lowest 60% of atoms held. In rev-vdW-DF2 its surface energy is 14% above that of the lowest face that was tried, (111).", "dft": "Plane-wave PAW DFT in our DFT code. Each adsorbed fragment and each step was calculated alone on a slab about 11 to 14 Å wide. Learned potentials proposed poses and paths, and rev-vdW-DF2 gave the structures and the adsorbates' harmonic vibrations. r²SCAN+rVV10, optB88-vdW and RPBE are single points on those. optB88-vdW is close kin to rev-vdW-DF2, so their agreement shows little. RPBE has no dispersion, and can leave a molecule unbound on those structures, which acts as a false barrier to its landing, so its kinetics means little for bulky precursors.", "network": "The steps were listed by rule: the loss of each ligand, the scissions of small fragments, chosen transfers of H and of ligands, and the ways to volatile products. A step outside that list may be faster. A metal complex or silane that any of our cycles doses is taken only in the pose in which it lands, even where a step makes it on the face. Some have a form that is lower by 0.2 to about 2 eV, so such a step can be far too slow. No step here joins C* to C2*, which can matter. ", "rates": "Harmonic transition-state theory, on the adsorbates' own modes less a saddle's lowest, with those under 50 cm⁻¹ raised to that, and ideal gases with their full entropy. There's no tunnelling, and equivalent paths count once. Diffusion and a molecule's landing in its adsorbed state are assumed to have no barrier. An atom joins or leaves a solid, with no barrier, as a bare adatom. On a flat face a lone one usually lies well above the solid, so the last ligand may leave more easily at a real step or island. A metal atom can also do so with one of the face's O, as at a kink, and in a further run with one halogen. Either can give etching, which may or may not be real. Where DFT's layers of a compound film's own elements, or of Al or Zn, gather into islands, atoms also pass straight between those and the solids, which can speed etching as well as growth, though a step's values are a lone adatom's. Other atoms first have to leave theirs.", "simulation": "Our own mean-field rate equations, with 15 sites a nm² and nothing fitted to measurements, ran from the clean face for up to 100 cycles. Residues can go on building up for thousands, so even a growth that isn't marked as still changing may later fall, or stop. By-products never return, one with a metal, Si or B but no C or H leaves no faster than its vapour pressure in that functional allows (where it isn't also a reactant, and the calculated solids and 100 Pa of O2 can make it up; RPBE's is often many powers of ten above the others', and can give false etching), and the face keeps its structure. In a cycle, residues stay on top and block the face, and a solid that their chemical potentials favour is only noted. The precursor was also run by itself, on the steps that all its cycles on this face share, and once more with its metal's carbides, nitrides, oxides and phosphides free to grow and one atomic layer of the film within reach. Any carbon of its own can also become graphite, with no barrier, in a third such run, and in no other. In those three its own O, and its N except on a nitride, are crowded as its other fragments are. No other solid has a surface of its own, so the model can miss the growth of an oxide that ends a real window. The cycles ended sooner only where they repeated exactly, or were very slow to integrate. Any others are marked as still changing if their deposit varied by over 5% plus 0.005 atoms a nm² in the last 30, unless they swing. A swing's mean can depend on the time steps. Bare foreign adatoms that are under 1e-20 a site name no solid, unless the face also holds islands of them, or bare carbon chains. A gas whose solids weren't calculated is assumed to have another halide's vapour pressure: RhCl3 takes RhI3's. In rev-vdW-DF2 at 300 °C, 37 pairs of one metal's like chlorides, bromides and iodides, of which at least one was under 100 Pa, differed by a mean 0.8 powers of ten (6% of the free energy of vaporisation), and Mo's and Rh's fluorides by up to 4.", "crowding": "A fragment's binding weakens as in DFT's layers of it, or of one with the same two or more atoms other than H, and steeply beyond the densest, which a small cell can make too sharp for a large ligand. Any other, and NH3, is raised by the layer's spreading pressure times its van der Waals footprint, and if it's volatile by at most its binding. Any attraction in DFT's layers is left out, unless single atoms gather into islands. A gas with a calculated vapour pressure counts as volatile above 1e-4 Pa, a sharp switch that can itself start or stop the growth. Only this cycle's own layers lend their curves, so another cycle on this face may crowd the same fragment differently. A molecule that may lie on top of the layer takes almost no room, so one that evaporates slowly can pile up past a layer. A metal complex's saddle is raised as its reactants are, and any other by the mean of its two sides. There are no hydrogen bonds between unlike species, so NH3 and H2O are hindered too much. In 5678 of our rev-vdW-DF2 calculations of a fragment or a saddle in a layer of another, made after this rule was chosen, the mean rise was 0.52 eV, and 0.80 eV by this rule, whose mean error was 0.50 eV (77% of the rises' mean size). 40% of those layers were of O, CO, Cl or F, and 75% on pure metals. A full layer can jam, since a step's products need their whole size in it, which can give a false lack of growth. Growth can be very sensitive to those sizes: making one residue 7% smaller cut one cycle's a hundredfold, and giving fragments that differ only in H their own sizes, in place of one, moved some onsets by over 200 K, in several functionals alike. The model also assumes that H crowds only H, that bare metal atoms crowd only each other, that a co-reactant's own O, N, halogen, Si, B, Al or Zn species crowd only each other (but for O beside a halide or oxide precursor), and that all the rest crowd each other. In DFT's layers those groups do crowd each other. The assumption stands in for a real layer's defects and for reactions on top of it, so the groups' amounts can add up to more than a real face holds. One further run has a single group."}, "checks_against_measurements": ["This model missed our pass mark against published processes (70% of each outcome right, and temperatures within 50 K, better than guessing their median and 75% in order). So did an earlier version, whose cases guided its changes. It ran at its own doses, on flat faces, and is fitted to no case, but wasn't built blind to any. Growth counted, self-limited or not, at any temperature that the paper tried, unless one foreign solid stayed favoured. The figures are rev-vdW-DF2's. Its new cases are too few for a pass. Of 6 processes that grew the metal, it grew it in 3, but all of those are just old cases with one more dose. In 6 that grew an oxide or a nitride, it grew no metal, but nothing else either. For 7 precursors, its temperatures of decomposition were a mean 219 K from the published ones (42% of the absolute temperature; +162 K with its sign), or 120 K (23%; +40 K) if their carbon can become graphite, against 85 K for guessing their median. Many of the published ones are only upper bounds, and one is disputed. On the old cases, which are no test of the changes, it grew the metal in 19 of the 24 that did (RPBE in 4, and rev-vdW-DF2 in 2 if every adsorbate crowds every other), and wrongly in 3 of the 11 that didn't. It was off by 78 K (16%; +58 K) in 18 lowest reported temperatures of growth, against 47 K for guessing, and by 267 K (50%; +255 K) in 8 of decomposition, or 126 K (24%; +37 K) with graphite, against 86 K. Temperatures outside 50 to 650 °C count as those ends, and without graphite 9 of the 15 precursors didn't decompose below 650 °C. Most of the processes that grew the metal burn the ligands of Ru, Rh or Ir, and none confirms the model's growth from a chloride, or of a silicide or an aluminide.", "The model also missed our pass mark on published processes for Co, Cu, Ni, Pt, W and four nitrides, with no silicide or aluminide among them. They were listed beforehand, but the model was then changed after runs on closely related cycles, and a few weren't calculated. In rev-vdW-DF2 it grew the metal in 13 of 15 that did (7 if every adsorbate crowds every other, and 4 in RPBE), though two of those were only a Cu precursor's own decomposition. The count stayed at 13 until more of nitrogen's steps were added, which made it 14, but that came after these results had been seen, so the gain is no test. It grew the metal in just 2 of 12 more that had been set aside as poorer tests. It grew a conducting nitride in 2 of 10 that did, and only from 450 °C. Of 28 that gave an oxide, another nitride or nothing, it wrongly grew the conductor in 11 (4 with that crowding), and nothing in 14. With O₂ or O₃ as the only co-reactant, all 12 processes of Co, Cu, Ni and W really gave oxides, but it gave the metal in 7. It was off by a mean 122 K (23% of the absolute temperature; +89 K with its sign) in 11 lowest reported temperatures of growth, most of all on the nitrides, against 79 K for guessing their median. In 11 temperatures of decomposition, many only bounds and none on Cu or Ni, it was off by 264 K (51%; +264 K), or 135 K (26%; +84 K) with graphite, against 66 K. Those figures count as 650 °C the 2 that didn't grow below that, and the 7 that didn't decompose (1 with graphite).", "Against the tabulated enthalpies of 26 whole reactions of 12 precursors (halides, carbonyls and RuO₄), for each molecule of precursor, the mean absolute error was 1.57 eV (47% of the mean size) in rev-vdW-DF2, 1.59 (47%) in r²SCAN+rVV10, 1.94 (57%) in optB88-vdW and 1.76 (52%) in RPBE. Every one was too far uphill in every method, so the methods' spread doesn't show this error. VASP repeated three of them in all but RPBE, and was a further 0.05 to 0.36 eV uphill (2% to 13% of the error). In rev-vdW-DF2, 93 differences between them of over 0.3 eV (5.1 on average) were 15% off, and 95% had the right sign. So rev-vdW-DF2 missed our pass mark (0.5 eV and 15%). For 3 that burn two precursors' ligands, the mean absolute error was 5.53 eV (8.9% of the mean size) in rev-vdW-DF2, 4.46 (7.1%) in r²SCAN+rVV10, 5.67 (9.1%) in optB88-vdW and 4.88 (7.8%) in RPBE. So rev-vdW-DF2 missed our pass mark (the same).", "Against 15 barriers of small molecules on Ru, Rh, Ir and NiAl, derived from measurements (three are those of functionals that match molecular beams, one of them RPBE), the mean absolute error was 0.41 eV (46% of the mean size) in rev-vdW-DF2, 0.50 (55%) in r²SCAN+rVV10, 0.35 (39%) in optB88-vdW and 0.16 (18%) in RPBE. On average rev-vdW-DF2 put the 7 from the gas 0.56 eV (77%) too low, the 5 splittings on the surface 0.29 eV (31%) too low and the 3 recombinations 0.28 eV (22%) too high. In rev-vdW-DF2, 29 differences between them of over 0.2 eV (0.87 on average) were 58% off, and 86% had the right sign. So rev-vdW-DF2 missed our pass mark (0.2 eV and 25%, with differences under 50% off and 85% right in sign). RPBE met it. Trends between faces are barely tested. No measured case had a halogen, a precursor or a large ligand, or was on Mo or a silicide.", "Against 9 binding energies of H, O and small molecules on Ru, Rh and Ir, derived from measurements, the mean absolute error was 0.33 eV (29% of the mean size) in rev-vdW-DF2, 0.49 (43%) in r²SCAN+rVV10, 0.33 (29%) in optB88-vdW and 0.29 (25%) in RPBE. In rev-vdW-DF2, all of them were too strong. RPBE's error is mostly that of NH₃ and two alkanes, which it binds too weakly or not at all. In rev-vdW-DF2, 7 differences between them of over 0.2 eV (0.61 on average) were 25% off, and 100% had the right sign. So rev-vdW-DF2 missed our pass mark (0.2 eV and 25%, with differences under 50% off and 85% right in sign). Trends between faces are barely tested. No measured case had a halogen, a precursor or a large ligand, or was on Mo or a compound."], "this_network": {"fragments": 57, "steps": {"with a saddle": 79, "with no saddle on their lowest proposed path": 5, "with an estimated top": 1, "dropped, since a fragment of theirs falls apart by itself": 4}, "layers": 15}, "how_steps_are_given": "Each functional's list is the reaction energy and the barrier (electronic, in eV), and log10 of the rate constant per second at 200, 300 and 400 °C. All are for the bare face, and count from reactants that lie apart, so crowding changes them. A rate is the constant times each reactant's coverage, and a landing's is for one site at its dose's pressure. The bonds and the prefactor are rev-vdW-DF2's, and the prefactor goes with the electronic barrier at 300 °C. The lists of fastest steps rank only scissions, chosen transfers and desorption, and not additions or most other reverse steps, which may be faster.", "cycle": {"simulation": "rev-vdW-DF2's at 225 °C", "outcome": "self-limited growth", "its last cycle's balance for each Rh atom, to two figures, without traces but with side reactions, which an endless supply of gas can make huge": "0.43 [RhCl(PF3)2]2(g) + 0.14 RhCl(PF3)2(g) + 620 HCOOH(g) → Rh(s) + 2 PF3(g) + 610 CO2(g) + 11 CO(g) + 610 H2(g) + HCl(g) + 11 H2O(g)", "route": "One closed route along that cycle's net flows, for one unit of Rh. Others run beside it, so its net reaction needn't be the balance.", "net": {"reaction": "1/2 [RhCl(PF3)2]2(g) + 1/2 HCOOH(g) → Rh(s) + 2 PF3(g) + 1/2 CO2(g) + HCl(g)", "electronic energy, and free energy at 200, 300 and 400 °C with each gas at 1 bar, in eV": {"rev-vdW-DF2": [1.06, -0.99, -1.37, -1.74], "r²SCAN+rVV10": [1.66, -0.39, -0.77, -1.14], "optB88-vdW": [1.11, -0.94, -1.31, -1.68], "RPBE": [0.85, -1.2, -1.58, -1.95]}, "agreement": "The functionals agree on the sign at 300 °C, where they differ by up to 0.81 eV, or 64% of its mean size.", "by_other_methods": {"about": "Enthalpy at 298 K, partly from measurement. The gases and the solid's free atoms are in each method, in Gaussians, with rev-vdW-DF2's vibrations. The atoms condense by their elements' measured enthalpies of sublimation (CRC Handbook, 2000), and a compound forms from its elements in rev-vdW-DF2. It has no spin–orbit coupling, whose lowering of a heavy atom would put deposition further downhill. No rate or simulation uses it. Against the tabulated enthalpies of 12 reductions of gaseous halides and oxides by H₂, the mean absolute error was 0.46 eV (20% of the mean size) in ωB97M-V, 0.55 (23%) in ωB97M(2) and 0.35 (15%) in CCSD(T). So ωB97M-V missed our pass mark (0.5 eV and 15%). On the 26 reactions by which the slabs' methods were checked, the mean absolute error was 0.72 eV (21% of the mean size) in ωB97M-V, 0.85 (25%) in ωB97M(2) and 0.32 (9.4%) in CCSD(T). On the 3 that burn ligands, the mean absolute error was 1.68 eV (2.7% of the mean size) in ωB97M-V, 1.68 (2.7%) in ωB97M(2) and 0.32 (2.1%) in CCSD(T) (on the 1 that gave a value). No scored case had Rh or Ir.", "enthalpy_at_25_°C_eV": {"ωB97M-V": 0.6, "ωB97M(2)": 1.1}}}, "doses": [{"dose": "[RhCl(PF3)2]2", "sum": "1/2 [RhCl(PF3)2]2(g) → Rh(s) + 2 PF3(g) + Cl*", "steps": [{"step": "[RhCl(PF3)2]2(g) → 2 RhCl(PF3)2*", "times": "1/2", "rev-vdW-DF2": [-5.56, 0.0, 3.5, 3.5, 3.4], "r²SCAN+rVV10": [-6.58, 0.0, 3.5, 3.5, 3.4], "optB88-vdW": [-5.61, 0.0, 3.5, 3.5, 3.4], "RPBE": [-2.56, 0.0, 3.5, 2.3, 0.3]}, {"step": "RhCl(PF3)2* → RhCl(PF3)* + PF3*", "rev-vdW-DF2": [-0.25, 0.05, 11.5, 11.6, 11.6], "r²SCAN+rVV10": [-0.18, 0.07, 11.3, 11.4, 11.5], "optB88-vdW": [-0.24, 0.05, 11.4, 11.5, 11.6], "RPBE": [-0.47, 0.07, 11.2, 11.3, 11.4], "bonds_at_the_saddle": "Rh–P 3.25 Å", "log10_prefactor": 12.0}, {"step": "RhCl(PF3)* → RhCl* + PF3*", "rev-vdW-DF2": [-0.11, 0.12, 11.2, 11.4, 11.5], "r²SCAN+rVV10": [-0.1, 0.0, 12.4, 12.4, 12.4], "optB88-vdW": [-0.12, 0.14, 11.0, 11.2, 11.4], "RPBE": [-0.28, 0.34, 8.9, 9.5, 9.9], "bonds_at_the_saddle": "Rh–F 2.54 Å", "log10_prefactor": 12.5}, {"step": "PF3* → PF3(g)", "times": "2", "rev-vdW-DF2": [1.85, 1.85, -2.3, 0.9, 3.2], "r²SCAN+rVV10": [2.31, 2.31, -7.2, -3.1, -0.3], "optB88-vdW": [1.85, 1.85, -2.3, 0.9, 3.1], "RPBE": [1.27, 1.27, 3.9, 6.1, 7.5], "log10_prefactor": 17.2}, {"step": "RhCl* → Rh* + Cl*", "rev-vdW-DF2": [-0.23, 0.17, 10.5, 10.8, 11.0], "r²SCAN+rVV10": [-0.38, 0.08, 11.5, 11.7, 11.7], "optB88-vdW": [-0.2, 0.17, 10.5, 10.8, 11.0], "RPBE": [0.12, 0.41, 8.0, 8.7, 9.3], "bonds_at_the_saddle": "Rh–Cl 2.54 Å", "log10_prefactor": 12.3}, {"step": "Rh* → Rh(s)", "reaction_energy_eV": {"rev-vdW-DF2": -0.83, "r²SCAN+rVV10": -0.84, "optB88-vdW": -0.76, "RPBE": -0.67}}]}, {"dose": "HCOOH", "sum": "1/2 HCOOH(g) + Cl* → 1/2 CO2(g) + HCl(g)", "steps": [{"step": "HCOOH(g) → HCOOH*", "times": "1/2", "rev-vdW-DF2": [-0.79, 0.0, 5.1, 5.0, 5.0], "r²SCAN+rVV10": [-0.98, 0.0, 5.1, 5.0, 5.0], "optB88-vdW": [-0.82, 0.0, 5.1, 5.0, 5.0], "RPBE": [-0.17, 0.0, 3.3, 3.2, 3.1]}, {"step": "HCOOH* → HCOO* + H*", "times": "1/2", "rev-vdW-DF2": [-0.68, 0.4, 10.5, 11.0, 11.3], "r²SCAN+rVV10": [-0.82, 0.41, 10.4, 10.9, 11.2], "optB88-vdW": [-0.69, 0.41, 10.5, 10.9, 11.2], "RPBE": [-0.5, 0.46, 9.8, 10.4, 10.8], "bonds_at_the_saddle": "O–H 1.48 Å", "log10_prefactor": 14.5}, {"step": "HCOO* → CO2* + H*", "times": "1/2", "rev-vdW-DF2": [0.01, 0.59, 7.5, 8.4, 9.0], "r²SCAN+rVV10": [-0.16, 0.46, 8.9, 9.5, 9.9], "optB88-vdW": [0.11, 0.71, 6.3, 7.3, 8.1], "RPBE": [0.28, 0.87, 4.6, 5.9, 6.9], "bonds_at_the_saddle": "C–H 1.47 Å", "log10_prefactor": 13.6}, {"step": "CO2* → CO2(g)", "times": "1/2", "rev-vdW-DF2": [0.43, 0.43, 11.8, 12.6, 13.1], "r²SCAN+rVV10": [0.75, 0.75, 8.4, 9.8, 10.7], "optB88-vdW": [0.4, 0.4, 12.2, 12.9, 13.1], "RPBE": [-0.47, 0.0, 13.0, 13.1, 13.1], "log10_prefactor": 16.4}, {"step": "Cl* + H* → HCl(g)", "note": "No minimum was found for HCl*, whose pieces stand for it.", "rev-vdW-DF2": [2.08, 2.08, -6.7, -2.9, -0.2], "r²SCAN+rVV10": [2.45, 2.45, -10.7, -6.2, -3.0], "optB88-vdW": [2.03, 2.03, -6.2, -2.5, 0.1], "RPBE": [1.33, 1.33, 1.3, 3.7, 5.4], "log10_prefactor": 15.4}]}]}, "competing_reactions": {"fastest_steps_of_each_reactant_and_ligand": {"RhCl(PF3)2*": [{"step": "RhCl(PF3)2* → Rh(PF3)2* + Cl*, with no saddle by assumption", "note": "Many starts of RhCl(PF3)2* fell apart as they relaxed on the learned potential PET-MAD, so the simulation lets it split and rejoin with no saddle, beside any path that has one. DFT didn't test that.", "reaction_energy_eV": {"rev-vdW-DF2": -0.36, "r²SCAN+rVV10": -0.57, "optB88-vdW": -0.26, "RPBE": 0.02}}, {"step": "RhCl(PF3)2* → RhCl(PF3)* + PF3*", "values": "as above"}, {"step": "RhCl(PF3)2* → Rh(PF3)2* + Cl*", "rev-vdW-DF2": [-0.36, 0.21, 9.9, 10.2, 10.5], "r²SCAN+rVV10": [-0.57, 0.23, 9.7, 10.1, 10.4], "optB88-vdW": [-0.26, 0.22, 9.7, 10.1, 10.4], "RPBE": [0.02, 0.21, 9.9, 10.3, 10.5], "bonds_at_the_saddle": "Rh–Cl 3.23 Å", "log10_prefactor": 12.1}, {"step": "RhCl(PF3)2* → RhCl(PF3)2(g)", "rev-vdW-DF2": [3.95, 3.95, -24.0, -16.8, -11.8], "r²SCAN+rVV10": [4.56, 4.56, -30.5, -22.2, -16.4], "optB88-vdW": [4.0, 4.0, -24.5, -17.3, -12.2], "RPBE": [2.1, 2.1, -4.3, -0.6, 2.0], "log10_prefactor": 17.9}], "HCOOH*": [{"step": "HCOOH* → HCOO* + H*", "values": "as above"}, {"step": "HCOOH* → COOH* + H*", "rev-vdW-DF2": [-0.78, 0.22, 10.2, 10.4, 10.6], "r²SCAN+rVV10": [-1.0, 0.07, 11.8, 11.7, 11.7], "optB88-vdW": [-0.67, 0.32, 9.2, 9.6, 9.9], "RPBE": [-0.4, 0.56, 6.6, 7.4, 8.0], "bonds_at_the_saddle": "C–H 1.32 Å", "log10_prefactor": 12.4}, {"step": "HCOOH* → HCOOH(g)", "rev-vdW-DF2": [0.79, 0.79, 8.2, 9.5, 10.4], "r²SCAN+rVV10": [0.98, 0.98, 6.1, 7.8, 9.0], "optB88-vdW": [0.82, 0.82, 7.8, 9.2, 10.1], "RPBE": [0.17, 0.17, 13.0, 13.1, 13.1], "log10_prefactor": 16.4}], "PF3*": [{"step": "PF3* → PF2* + F*", "rev-vdW-DF2": [0.05, 0.91, 3.4, 5.0, 6.2], "r²SCAN+rVV10": [-0.06, 0.97, 2.8, 4.5, 5.8], "optB88-vdW": [0.11, 0.93, 3.2, 4.9, 6.1], "RPBE": [0.24, 1.09, 1.5, 3.4, 4.8], "bonds_at_the_saddle": "F–P 2.28 Å", "log10_prefactor": 13.1}, {"step": "PF3* → PF3(g)", "values": "as above"}]}, "the_precursor_alone": {"about": "One dose and purge of the precursor on the clean face at 400 °C, in rev-vdW-DF2's simulation.", "gases_given_off_less_taken_up_per_nm2": {"PF3(g)": 17, "[RhCl(PF3)2]2(g)": -2.9, "RhCl(PF3)2(g)": -2.8, "Cl2(g)": 0.82}, "left_on_each_nm2": {"Cl*": 6.9}, "doubt": "For its gases to leave at 400 °C, the model's crowding has to weaken their binding: Cl2's by at least 2.6 eV. On a real face they may stay, or react in another way.", "one_of_its_routes": "[RhCl(PF3)2]2(g) → 2 Rh(s) + 4 PF3(g) + 2 Cl*", "steps": [{"step": "[RhCl(PF3)2]2(g) → 2 RhCl(PF3)2*", "values": "as above"}, {"step": "RhCl(PF3)2* → RhCl(PF3)* + PF3*", "times": "2", "values": "as above"}, {"step": "RhCl(PF3)* → RhCl* + PF3*", "times": "2", "values": "as above"}, {"step": "PF3* → PF3(g)", "times": "4", "values": "as above"}, {"step": "RhCl* → Rh* + Cl*", "times": "2", "values": "as above"}, {"step": "Rh* → Rh(s)", "times": "2", "values": "as above"}]}, "by_thermodynamics": {"about": "Each reactant's most favourable overall reaction by itself or with the film, whatever its rate, among the calculated solids and this network's gases, by rev-vdW-DF2's free energy at 300 °C.", "[RhCl(PF3)2]2": {"reaction": "[RhCl(PF3)2]2(g) → 2 Rh(s) + 4 PF3(g) + Cl2(g)", "electronic energy, and free energy at 200, 300 and 400 °C with each gas at 1 bar, in eV": {"rev-vdW-DF2": [3.83, 0.48, -0.14, -0.76], "r²SCAN+rVV10": [5.17, 1.83, 1.2, 0.59], "optB88-vdW": [3.93, 0.59, -0.03, -0.65], "RPBE": [3.63, 0.29, -0.34, -0.95]}, "agreement": "The functionals disagree on the sign at 300 °C, where they differ by up to 1.54 eV, or 360% of its mean size."}, "HCOOH": {"reaction": "HCOOH(g) → 3/4 CO2(g) + 1/4 CH4(g) + 1/2 H2O(g)", "electronic energy, and free energy at 200, 300 and 400 °C with each gas at 1 bar, in eV": {"rev-vdW-DF2": [-0.48, -0.78, -0.84, -0.9], "r²SCAN+rVV10": [-0.51, -0.81, -0.87, -0.93], "optB88-vdW": [-0.5, -0.8, -0.86, -0.92], "RPBE": [-0.62, -0.92, -0.98, -1.04]}, "agreement": "The functionals agree on the sign at 300 °C, where they differ by up to 0.14 eV, or 16% of its mean size."}}, "decomposition_in_the_gas": {"method": "Single points in Gaussian bases in our DFT code, on PBE0-D3(BJ) structures, for the single steps that a search with the learned potential OrbMol-v2 found likeliest. Saddles have transition-state theory's rates, and bonds that break without one a ceiling, from rejoining at every collision. The rates are for 10 Pa of the vapour in 100 Pa of N2, and are forward ones alone, so less is lost where the products rejoin. Surfaces, chains and routes of several steps aren't counted, and can be far faster. Against 5 measured rates of silanes' and aluminium alkyls' eliminations at high pressure, the rates were off by a mean factor of 18.1 in ωB97M-V, 19.8 in PBE0-D3(BJ) and 86.0 in r²SCAN-D4. As free-energy barriers, in ωB97M-V, 8 differences between them of over 0.2 eV (0.68 on average) were 29% off, and 100% had the right sign. So ωB97M-V missed our pass mark (tenfold, with differences under 50% off and 85% right in sign). No transition metal's rate was checked, nor the slowing at low pressure. These rates aren't in the simulation.", "[RhCl(PF3)2]2": {"fastest_at_400_°C": "Rh2Cl2(PF3)4 → Rh2Cl2(PF3)3 + PF3", "log10 of a ceiling on the calculated channels' forward rate per second at 200, 300 and 400 °C": {"ωB97M-V": [-3.0, 1.0, 3.8], "PBE0-D3(BJ)": [-5.1, -0.7, 2.4], "r²SCAN-D4": [-7.0, -2.3, 1.1], "ωB97M(2)": [-5.8, -1.3, 1.9]}, "notes_on_the_results": {"doubts": ["The splitting of Rh2Cl2(PF3)4 isn't counted as decomposition. In ωB97M-V, under 0.1% of the formula units in 10 Pa are single RhCl(PF3)2 at 100 °C, and 0.626% at 400 °C. The total lacks their reactions with each other, and the oligomers' own channels, but for a neutral ligand's loss."]}}, "HCOOH": {"fastest_at_400_°C": "HCOOH → H2O + CO", "log10 of the calculated channels' forward rate per second at 200, 300 and 400 °C": {"ωB97M-V": [-18.4, -13.1, -9.4], "PBE0-D3(BJ)": [-18.0, -12.8, -9.1], "r²SCAN-D4": [-16.7, -11.7, -8.2], "ωB97M(2)": [-18.3, -13.0, -9.3], "CCSD(T)": [-18.4, -13.1, -9.3]}}}}, "simulated_growth": {"about": "Simulated every 25 °C. Growth is the metal's atoms a nm² in the last cycle, and counts from 0.15. It's unlimited, as in chemical vapour deposition, if it's over 30 or if a dose of the precursor by itself still deposits over a quarter as much after 200 to 1,900 s of it, on the shared steps, which lack any traps or routes that this cycle's add. That deposit may then still be changing, by tenfold or more. What one reactant deposits otherwise is named at about that share, and etching is a net loss of the metal. Such rates assume an endless supply of gas. Self-limited growth needn't be saturated, since the cycle may clear the residues that stop a reactant by itself. A window is where growth is self-limited, the metal's share of the deposit is within 9 at.% of the film's, the precursor doesn't go on depositing with its residues, and no foreign solid is named. One is named only if it's favoured at the end of every dose (in unlimited growth, of the precursor's), among the elements and the incomplete set of compounds, nearly all binary, that were calculated. The face also has to hold over one atom a nm² of each of its foreign elements, even if only in whole ligands, so a solid may be favoured within a window too. Of several, the one that gains most for each of its atoms is named, though another may be more stable. All four functionals put every checked deposition from a halide, a carbonyl or RuO4 too far uphill, by about half of its enthalpy's mean size, so a lack of growth, or etching, may be false even where they agree.", "rev-vdW-DF2": {"outcomes": {"50 to 75 °C": "no growth of Rh", "100 to 325 °C": "self-limited growth", "350 to 650 °C": "unlimited growth, with solid Rh2P favoured"}, "°C": [100, 150, 200, 250, 300, 350, 400], "Rh in a cycle": [0.26, 2.2, 7.0, 7.0, 5.2, 0.91, 0.97], "Rh from the precursor alone": [0, 0, 0, 0, 0.012, 0.27, 1.6], "still_changing_in_the_last_cycle": "300 to 325 °C", "earlier_cycles_that_did_grow_where_the_last_doesn't,_if_ten_or_more": {"50 °C": 13}, "at_75_°C_where_the_cycles_give_no_growth": {"left_on_each_nm2": {"CO*": 10, "H*": 1.9}, "most_limiting_step": "Cl* + H* → HCl(g), in the dose and purge of [RhCl(PF3)2]2. Its barrier on the bare face is 2.08 eV. Made ten times faster both ways, it raises the growth a few cycles later from 0.079 to 0.39, the most of 17 tried that pile up no residue. Over the last 20 of 200 more cycles the mean growth is 0.39 with that haste, and 0.079 without."}}, "r²SCAN+rVV10": {"outcomes": {"50 to 100 °C": "no growth of Rh", "125 to 375 °C": "self-limited growth", "400 °C": "self-limited growth, with solid Rh2P favoured", "425 to 650 °C": "unlimited growth, with solid Rh2P favoured"}, "°C": [100, 150, 200, 250, 300, 350, 400], "Rh in a cycle": [0.083, 2.7, 6.4, 8.1, 8.2, 8.3, 0.42], "Rh from the precursor alone": [0, 0, 0, 0, 0, 0, 0.098], "still_changing_in_the_last_cycle": "375 to 425 °C", "at_100_°C_where_the_cycles_give_no_growth": {"left_on_each_nm2": {"CO*": 10, "H*": 9.0}, "most_limiting_step": "CO* → CO(g), in the dose and purge of HCOOH. Its barrier on the bare face is 2.33 eV. Made ten times faster both ways, it raises the growth a few cycles later from 0.083 to 0.48, the most of 18 tried that pile up no residue. Over the last 20 of 200 more cycles the mean growth is 0.48 with that haste, and 0.083 without."}}, "optB88-vdW": {"outcomes": {"50 to 75 °C": "no growth of Rh", "100 to 350 °C": "self-limited growth", "375 to 650 °C": "unlimited growth, with solid Rh2P favoured"}, "°C": [100, 150, 200, 250, 300, 350, 400], "Rh in a cycle": [0.2, 5.8, 6.9, 6.9, 1.9, 0.88, 0.91], "Rh from the precursor alone": [0, 0, 0, 0, 0.015, 0.14, 1.4], "still_changing_in_the_last_cycle": "300 to 325 and 650 °C", "earlier_cycles_that_did_grow_where_the_last_doesn't,_if_ten_or_more": {"50 °C": 34}, "at_75_°C_where_the_cycles_give_no_growth": {"left_on_each_nm2": {"CO*": 10, "H*": 0.27}, "most_limiting_step": "CO* → CO(g), in the dose and purge of [RhCl(PF3)2]2. Its barrier on the bare face is 2.06 eV. Made ten times faster both ways, it raises the growth a few cycles later from 0.063 to 0.24, the most of 17 tried that pile up no residue. Over the last 20 of 200 more cycles the mean growth is 0.24 with that haste, and 0.063 without."}}, "RPBE": {"outcomes": {"50 to 225 °C": "no growth of Rh", "250 to 350 °C": "self-limited growth", "375 to 650 °C": "unlimited growth"}, "°C": [100, 150, 200, 250, 300, 350, 400], "Rh in a cycle": [0, 0, 0, 0.3, 5.9, 6.9, 11], "Rh from the precursor alone": [0, 0, 0, 0.009, 0.11, 0.98, 6.2], "at_225_°C_where_the_cycles_give_no_growth": {"left_on_each_nm2": {"Cl*": 6.9}, "most_limiting_step": "HCOOH* → HCOO* + H*, in the dose and purge of HCOOH. Its barrier on the bare face is 0.46 eV. Made ten times faster both ways, it raises the growth a few cycles later from 0.015 to 5.8, the most of 8 tried that pile up no residue. Over the last 20 of 200 more cycles the mean growth is 5.6 with that haste, and 0.015 without."}}, "rev-vdW-DF2, if every adsorbate crowds every other": {"50 to 150 °C": "no growth of Rh", "175 °C": "self-limited growth", "200 to 275 °C": "no growth of Rh", "300 to 325 °C": "self-limited growth", "350 to 650 °C": "unlimited growth, with solid Rh2P favoured"}, "rev-vdW-DF2, if a metal atom can join or leave the film with one halogen, as at a kink": {"50 to 75 °C": "no growth of Rh", "100 to 325 °C": "self-limited growth", "350 to 650 °C": "unlimited growth, with solid Rh2P favoured"}}, "one_simulated_cycle": {"about": "Cycle 100 of rev-vdW-DF2's simulation at 225 °C, on each nm². Only the largest amounts are given.", "doses": [{"dose": "[RhCl(PF3)2]2", "gases_given_off_less_taken_up": {"PF3(g)": 14, "CO(g)": 10, "[RhCl(PF3)2]2(g)": -3.0, "RhCl(PF3)2(g)": -0.94}, "left_after_its_purge": {"Cl*": 7.0}}, {"dose": "HCOOH", "gases_given_off_less_taken_up": {"HCOOH(g)": -4400, "CO2(g)": 4300, "H2(g)": 4300, "H2O(g)": 78, "CO(g)": 68, "HCl(g)": 7.0}, "left_after_its_purge": {"CO*": 10}}]}, "simulated_window_up_to_400_°C": {"rev-vdW-DF2": "100 to 325 °C", "r²SCAN+rVV10": "125 to 375 °C", "optB88-vdW": "100 to 350 °C", "RPBE": "250 to 350 °C", "agreement": "All have one, and share 250 to 325 °C.", "rev-vdW-DF2, if every adsorbate crowds every other": "175 and 300 to 325 °C", "rev-vdW-DF2, if a metal atom can join or leave the film with one halogen, as at a kink": "100 to 325 °C", "self-limited growth, without the window's other conditions": {"rev-vdW-DF2": "100 to 325 °C", "r²SCAN+rVV10": "125 to 400 °C", "optB88-vdW": "100 to 350 °C", "RPBE": "250 to 350 °C"}}}